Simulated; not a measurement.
{"fragment": "C2H6", "formula": "C2H6", "face": "C54-TiSi₂(111)", "about": "Part of a network of reactions for the thermal atomic layer deposition of TiSi2 on itself. The slab was cut from the crystal at rev-vdW-DF2's lattice (a = 4.805, b = 8.267, c = 8.541 Å), and is 6.9 Å thick, with its lowest 42% of atoms held and Si outermost. In rev-vdW-DF2 it had the lowest surface energy of 26 endings of 9 low-index faces that aren't polar, each in its smallest cell, at chemical potentials midway between those of the film's equilibria with its two neighbouring solids. In rev-vdW-DF2's tests of this slab with Cl, CO and an adatom, a finer k-mesh than the energies' moved an energy of adsorption by up to 0.01 eV (1.1%), a wider cell (where the site was the same) by 0.006 eV (0.5%), and more held layers by 0.04 eV (3.5%), where the percentages are of those energies' mean size. The film is taken to be this form of the crystal, though it may grow in another, or be amorphous.", "method": "Plane-wave PAW DFT. rev-vdW-DF2 made the structures and vibrations, from starts that learned potentials proposed, and r²SCAN+rVV10, optB88-vdW and RPBE are single points on those structures. optB88-vdW is close kin to rev-vdW-DF2, so their agreement shows little, and RPBE has no dispersion, so it binds large fragments too weakly. A star marks what is adsorbed. Each fragment is alone in its cell on a clean face, where a film that grows is crowded and rough. Energies are electronic, with no zero-point energy unless they say so. The slab is Ti24Si48, with its lowest 30 atoms held, in a cell of 1.36 nm² by 25 Å, with a dipole correction. Its k-mesh is 2×2 shifted for structures and 3×3 for energies, which are extrapolated from a Gaussian smearing of 0.2 eV. Each energy had a search for lower electronic states. rev-vdW-DF2's also tested for a magnet, and the other methods have spin only where it found one. Free molecules and solids were relaxed in rev-vdW-DF2 too, in cells and meshes of their own, and each method has one cutoff for them and the slab. Atoms count as bonded within 1.22 times the sum of their covalent radii plus 0.1 Å, and hollows of different stacking aren't told apart. Wavenumbers are with the slab held still, so by the reduced mass the stretch of a bond to one of its atoms is too low, by up to about half where that atom is much the lighter.", "search": "The learned potential PET-MAD relaxed 40 starts, which were made by docking it at random sites. It then tried 16 changes to the lowest. Another learned potential relaxed 96 more starts. DFT relaxed 5 of the proposed structures.", "known_errors": ["Against 9 binding energies of H, O and small molecules on Ru, Rh and Ir, derived from measurements, the mean absolute error was 0.33 eV (29% of the mean size) in rev-vdW-DF2, 0.49 (43%) in r²SCAN+rVV10, 0.33 (29%) in optB88-vdW and 0.29 (25%) in RPBE. In rev-vdW-DF2, all of them were too strong. RPBE's error is mostly that of NH₃ and two alkanes, which it binds too weakly or not at all. In rev-vdW-DF2, 7 differences between them of over 0.2 eV (0.61 on average) were 25% off, and 100% had the right sign. So rev-vdW-DF2 missed our pass mark (0.2 eV and 25%, with differences under 50% off and 85% right in sign). Trends between faces are barely tested. No measured case had a halogen, a precursor or a large ligand, or was on Mo or a compound.", "A random 75 early fragments were searched again, about three times as hard and from another seed. In rev-vdW-DF2 that found a state over 0.1 eV lower (3% of a mean formation energy) in 6 of them, by at most 0.8 eV. The larger ones among them had had about 50 to 65 starts on PET-MAD, where later ones have 112."], "adsorption_energy_eV": {"reaction": "C2H6(g) → C2H6*", "rev-vdW-DF2": -0.22, "r²SCAN+rVV10": -0.22, "optB88-vdW": -0.27, "RPBE": 0.11, "range": "0.38 eV, 185% of their mean size (0.05 eV without RPBE)", "signs": "differ, but only by RPBE's"}, "formation_energy_eV": {"reaction": "2 CH4(g) → C2H6* + H2(g)", "rev-vdW-DF2": 0.5, "r²SCAN+rVV10": 0.58, "optB88-vdW": 0.44, "RPBE": 0.93, "range": "0.49 eV, 80% of their mean size (0.14 eV without RPBE)", "signs": "agree"}, "desorption": {"about": "Whole, by detailed balance with an ideal gas, assuming that every collision sticks with no barrier, on 15 sites a nm². It may react sooner. The adsorbate's atoms vibrate harmonically on a rigid slab, with imaginary modes and those under 50 cm⁻¹ raised to that, which understates the entropy of what is loosely bound.", "°C": [200, 300, 400], "rev-vdW-DF2_zero_point_change_on_adsorbing_eV": 0.01, "free_energy_of_adsorption_at_10_Pa_eV": {"rev-vdW-DF2": [0.73, 0.91, 1.09], "r²SCAN+rVV10": [0.73, 0.91, 1.09], "optB88-vdW": [0.67, 0.85, 1.03]}, "log10_rate_constant_per_s": {"rev-vdW-DF2": [11.9, 12.1, 12.3], "r²SCAN+rVV10": [11.9, 12.1, 12.2], "optB88-vdW": [11.3, 11.6, 11.8], "range": [0.6, 0.5, 0.5]}, "unbound_at_this_structure_or_too_weakly_bound_for_a_rate_in": ["RPBE"]}, "in_rev-vdW-DF2": {"bonded": "no bond to the slab", "bonds_to_the_slab_Å": "none, and the nearest contact is 3.28 Å", "own_bonds_Å": {"C1–H2": 1.1, "C1–H3": 1.1, "C1–H4": 1.1, "C1–C5": 1.53, "C5–H6": 1.1, "C5–H7": 1.1, "C5–H8": 1.1}, "bader_charge_e": -0.04, "bader_charges_e": {"C1": 0.03, "H2": -0.01, "H3": -0.03, "H4": -0.02, "C5": 0.03, "H6": -0.02, "H7": -0.01, "H8": -0.02}, "work_function_eV": {"clean": 4.68, "with_it": 4.64}, "largest_move_of_a_slab_atom_Å": 0.02, "wavenumbers_cm-1": "22i 27 51 59 79 93 306 799 799 985 1176 1178 1358 1367 1441 1444 1449 1450 2924 2931 2974 2980 3004 3005", "structure_Å": "C1 0.00 0.00 3.09; H2 -0.08 0.43 4.10; H3 -0.52 0.69 2.40; H4 1.06 0.00 2.81; C5 -0.60 -1.40 3.03; H6 -0.51 -1.83 2.02; H7 -0.08 -2.09 3.72; H8 -1.66 -1.40 3.30"}, "run_times": ["a search for a fragment's poses with the learned potential PET-MAD (80 atoms): 214 s on 16 vCPUs (AMD EPYC).", "relaxations with a learned potential, and not DFT (80 atoms): 12 s on one shared H100.", "rev-vdW-DF2 relaxation of a slab, 6 runs (72 to 80 atoms): 25 to 277 s each on 16 vCPUs (AMD EPYC).", "rev-vdW-DF2 single point on a slab, with a search for lower electronic states, 3 runs (72 to 80 atoms): 14 to 272 s each on 16 vCPUs (AMD EPYC).", "r²SCAN+rVV10 single point on a slab, with a search for lower electronic states, 2 runs (72 to 80 atoms): 85 to 132 s each on 16 vCPUs (AMD EPYC).", "optB88-vdW single point on a slab, with a search for lower electronic states, 2 runs (72 to 80 atoms): 27 to 46 s each on 16 vCPUs (AMD EPYC).", "RPBE single point on a slab, with a search for lower electronic states, 2 runs (72 to 80 atoms): 19 to 38 s each on 16 vCPUs (AMD EPYC).", "rev-vdW-DF2 force constants of an adsorbate by finite differences in the DFT code, 2 runs (80 atoms): 352 to 410 s each on 16 vCPUs (AMD EPYC)."]}